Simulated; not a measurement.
{"subject": "Segregation of Cl in place of Si to the coincidence interface of Pnma NiSi(010) with two sheets of graphene", "series": ["Guests in place of Si at the coincidence interface of Pnma NiSi(010) with two sheets of graphene, in which the guest changes", "Cl in place of Si at the interfaces of NiSi (MnP type), in which the other material or the faces that meet changes"], "method": "Plane-wave PAW r²SCAN+rVV10, at a cutoff of 480 eV, with no spin–orbit coupling, zero-point energy or entropy. The periodic cell has 214 sites and one guest for every 1.13 nm² of the interface, 7.5 Å from its images. Its size is fixed, and its second interface, whose atoms are held, is 15.1 Å away across the NiSi. The learned potential PET-MAD proposed forms at the interface from 100 starts. r²SCAN+rVV10 relaxed 8 of those forms, mostly the likeliest to be lowest. The perfect crystal, in a cell of 96 sites, was searched likewise. Throughout, the perfect crystal included, the guest replaces one Si atom. It may prefer another sort of site, which isn't compared here. A guest beside a vacancy wasn't tried, and a large one may lie lower there. Nor was it tried on the sites of the C or inside that, where it may lie lower. Relaxations ran to 0.015 eV/Å, looser than the program's default, on 3 k-points with a Gaussian smearing of 0.25 eV. Each energy is a single point on 24 k-points, at a smearing of 0.15 eV, with a search for lower electronic states, extrapolated to no smearing. In those the program solves a few k-points and interpolates to the rest, which isn't its default, and the search's trials take a coarser mesh. The other cells' meshes are about as dense. The other methods are such single points on r²SCAN+rVV10's lowest structures, scaled to their own volume of NiSi: rev-vdW-DF2 (390 eV, lengths × 1.009) and RPBE+D4 (390 eV, lengths × 0.9953). Neighbours are an element's atoms up to 1.25 times as far as its nearest. A segregation energy is a form's energy less that of the guest's lowest form in the perfect crystal, so a negative one means that the interface binds it. Whether the guest would dissolve or precipitate isn't tested.", "known_errors": "In our tests on 6 cases at interfaces, twice the area moved the lowest segregation energy by 0.04 eV on average (8% of the mean size, and at most 0.11 eV), and the change in the work of separation by 0.07 eV on average (8% of the mean size, and at most 0.18 eV). Harder searches on other potentials found a form over 0.05 eV lower, in the bulk or at the interface, in none of 20 random cases, and on the faces in 4 of 20. None of those tests had a compound wire or SiO2. ", "lab_check": "Too few measurements could be compared to pass or fail our segregation energies at interfaces. Against the only one, a loosely measured enthalpy at Al's interface with Al₂O₃, r²SCAN bound the guest too weakly, by 57% of the measured size.", "clean_interface": {"method": "r²SCAN+rVV10", "surface_cells_of_wire_and_partner": [4, 21], "angle_between_their_shortest_lattice_vectors_deg": 12.6, "wire_strain_percent": 0, "partner_principal_strains_percent": [2.4, 1.0], "wire_thickness_A": 15.1, "partner_thickness_A": 6.9, "wire_atoms_in_a_full_layer": 16, "wire_atoms_added_at_the_interface": 2, "wires_outer_layers": [{"atoms": 18, "spacing_from_the_partners_first_layer_A": 3.51}], "pairs_across_the_interface": {"Ni-C": {"shortest_A": 3.1}, "Si-C": {"shortest_A": 3.19}}, "work_of_separation_J_m2": 0.41, "parted_face": "The faces keep the interface's own arrangement or number of atoms, so they aren't both perfect.", "work_of_adhesion_against_a_perfect_face_J_m2": 0.42, "work_of_parting_one_layer_within_the_wire_J_m2": 3.27, "found_by": "learned potentials' searches over translations and the number of the wire's formula units, with the lowest forms relaxed in r²SCAN+rVV10. The orientation and termination were chosen, and the interface was kept sharp."}, "in_the_perfect_crystal": [{"form": "in place of Si", "r²SCAN+rVV10": {"site_without_the_guest": {"neighbours": "6 Ni at a mean 2.33 Å and 4 Si at a mean 2.90 Å", "Voronoi_volume_A3": 12.3}, "guest_to_neighbours_A": {"Ni": [2.22, 2.32, 2.32, 2.52, 2.53, 2.53], "Si": [2.9, 2.9, 2.99, 3.31, 3.31, 3.33, 3.33, 3.34, 3.35, 3.37, 3.59, 3.59]}, "guest_Voronoi_volume_A3": 13.5, "largest_move_of_the_host_A": 0.16, "guest_Bader_charge_e": -0.57}}], "at_the_interface": [{"form": "off its site, 0.8 Å from the plane, with one Si site left empty 1.6 Å away", "such_places_per_nm2": 0.88, "r²SCAN+rVV10": {"site_without_the_guest": {"neighbours": "4 Ni at a mean 2.46 Å and 3 Si at a mean 2.59 Å", "Voronoi_volume_A3": 17.1}, "guest_off_that_site_A": 1.63, "guest_to_neighbours_A": {"Si": [2.15], "Ni": [2.26], "C": [2.82, 2.97, 2.99, 3.29, 3.3, 3.42, 3.45]}, "guest_Voronoi_volume_A3": 21.6, "largest_move_of_the_host_A": 0.3, "guest_Bader_charge_e": -0.73, "segregation_energy_eV": -3.6}}, {"form": "in place of Si, 1.0 Å from the plane", "such_places_per_nm2": 0.88, "r²SCAN+rVV10": {"site_without_the_guest": {"neighbours": "4 Ni at a mean 2.29 Å and 1 Si at a mean 2.59 Å", "Voronoi_volume_A3": 18.7}, "guest_off_that_site_A": 0.87, "guest_to_neighbours_A": {"Ni": [2.17, 2.18], "C": [2.93, 3.01, 3.28, 3.42, 3.42, 3.58]}, "guest_Voronoi_volume_A3": 21.8, "largest_move_of_the_host_A": 0.17, "guest_Bader_charge_e": -0.53, "segregation_energy_eV": -3.58}}, {"form": "off its site, 1.0 Å from the plane, with one Si site (the roomiest) left empty 1.8 Å away", "such_places_per_nm2": 0.88, "r²SCAN+rVV10": {"site_without_the_guest": {"neighbours": "4 Ni at a mean 2.30 Å and 1 Si at a mean 2.54 Å", "Voronoi_volume_A3": 18.9}, "guest_off_that_site_A": 1.76, "guest_to_neighbours_A": {"Ni": [2.21, 2.69], "Si": [2.22], "C": [2.85, 3.08, 3.16, 3.25, 3.55]}, "guest_Voronoi_volume_A3": 22.3, "largest_move_of_the_host_A": 0.23, "guest_Bader_charge_e": -0.7, "segregation_energy_eV": -3.54}}, {"form": "in place of Si, 0.8 Å from the plane", "such_places_per_nm2": 0.88, "r²SCAN+rVV10": {"site_without_the_guest": {"neighbours": "5 Ni at a mean 2.32 Å and 4 Si at a mean 3.02 Å", "Voronoi_volume_A3": 16.8}, "guest_off_that_site_A": 1.14, "guest_to_neighbours_A": {"Ni": [2.24, 2.29, 2.37], "C": [2.88, 2.89, 3.22, 3.24, 3.44, 3.45, 3.58, 3.59]}, "guest_Voronoi_volume_A3": 20.2, "largest_move_of_the_host_A": 0.19, "guest_Bader_charge_e": -0.56, "segregation_energy_eV": -3.27}}, {"form": "in place of Si, 1.0 Å from the plane", "such_places_per_nm2": 0.88, "r²SCAN+rVV10": {"site_without_the_guest": {"neighbours": "4 Ni at a mean 2.33 Å and 2 Si at a mean 2.53 Å", "Voronoi_volume_A3": 17.3}, "guest_off_that_site_A": 0.91, "guest_to_neighbours_A": {"Ni": [2.12, 2.24]}, "guest_Voronoi_volume_A3": 21.1, "largest_move_of_the_host_A": 0.29, "guest_Bader_charge_e": -0.56, "segregation_energy_eV": -3.17}}, {"form": "in place of Si, 0.9 Å from the plane", "such_places_per_nm2": 0.88, "r²SCAN+rVV10": {"site_without_the_guest": {"neighbours": "5 Ni at a mean 2.29 Å and 2 Si at a mean 2.83 Å", "Voronoi_volume_A3": 15.6}, "guest_off_that_site_A": 0.94, "guest_to_neighbours_A": {"Ni": [2.2, 2.23, 2.26], "C": [2.85, 2.95, 3.27, 3.28, 3.43, 3.47]}, "guest_Voronoi_volume_A3": 18.7, "largest_move_of_the_host_A": 0.25, "guest_Bader_charge_e": -0.56, "segregation_energy_eV": -2.98}}, {"form": "in place of Si, 3.5 Å from the plane (the tightest site)", "such_places_per_nm2": 0.88, "r²SCAN+rVV10": {"site_without_the_guest": {"neighbours": "7 Ni at a mean 2.32 Å and 5 Si at a mean 3.02 Å", "Voronoi_volume_A3": 11.5}, "guest_off_that_site_A": 0.43, "guest_to_neighbours_A": {"Ni": [2.18, 2.28, 2.3, 2.3], "Si": [2.91, 2.93, 3.07, 3.22, 3.23, 3.34, 3.42, 3.6]}, "guest_Voronoi_volume_A3": 14.1, "largest_move_of_the_host_A": 1.79, "guest_Bader_charge_e": -0.57, "segregation_energy_eV": -0.03}}], "lowest_form": {"segregation_energy_eV": {"r²SCAN+rVV10": -3.6, "rev-vdW-DF2": -3.32, "RPBE+D4": -3.59}, "agreement": "The methods agree on the sign. In r²SCAN+rVV10, rev-vdW-DF2 and RPBE+D4 the interface binds the guest. They span 0.28 eV, or 8% of the largest."}, "cohesion": {"method": "The cell is parted between its two materials by 13 Å of vacuum, with a dipole correction, and relaxed. The change in the work of separation is the guest's energy on the faces less that in its lowest form at the interface (Rice and Wang's measure), so a positive one strengthens it and a negative one embrittles it. This is ideal brittle parting, with no plasticity, and it matters only as far as the guest gathers there. r²SCAN+rVV10 relaxed 3 of the potential's forms on the faces. The two materials stay joined at the cell's second interface.", "lab_check": "This sort missed its lab check, of the sign of a guest's effect on adhesion. With the guest in the lowest form that counted on either face, r²SCAN (in some cases r²SCAN+rVV10) had the right sign in 12 of 13 cases where it lowers a measured adhesion, and in 6 of 11 where it raises one (3 of 11 before we found values on oxides' faces unsound, and stopped counting them). With the guest kept on the wire's face those were 9 of 13 and 9 of 11. Most of the measurements are loose, and a bare face can be far more reactive than a real one.", "with_the_guest_on_the_face_of_the_wire": {"form": "1.0 Å beyond the outermost plane of the face of NiSi, with one Si site left empty 2.0 Å away", "r²SCAN+rVV10": {"site_without_the_guest": {"neighbours": "4 Ni at a mean 2.47 Å and 3 Si at a mean 2.60 Å"}, "guest_off_that_site_A": 2.05, "guest_to_neighbours_A": {"Si": [2.17], "Ni": [2.43]}, "largest_move_of_the_host_A": 0.23, "guest_Bader_charge_e": -0.73, "change_in_work_function_eV": 0.03, "segregation_energy_eV": -4.21}, "change_in_work_of_separation_eV_per_guest": {"r²SCAN+rVV10": -0.61, "rev-vdW-DF2": -0.54, "RPBE+D4": -0.7}, "at_this_coverage": {"r²SCAN+rVV10": {"J_m2": -0.09, "percent_of_the_clean_work": -21.0}}, "agreement": "The methods agree on the sign. In r²SCAN+rVV10, rev-vdW-DF2 and RPBE+D4 it lowers the work of this parting, which may not be the easiest. They span 0.16 eV, or 23% of the largest."}, "with_the_guest_on_the_face_of_the_other_material": "No form there counted, so there's no value, though that parting may be the easier one."}, "structure": {"about": "The lowest form at the interface, relaxed in r²SCAN+rVV10, in Å, from the guest outwards. The interface is normal to z.", "cell": [[5.098, 5.557, 0.0], [-10.196, 11.113, 0.0], [0.399, -1.539, 21.963]], "atoms": "Cl 0.00 0.00 0.00; Si 0.90 -1.49 -1.26; Ni -0.13 1.90 -1.22; C -0.62 -0.26 2.74; Ni -0.02 -0.15 -2.93; C -0.29 1.15 2.72; C 0.44 -1.24 2.69; C 1.81 -0.79 2.64; C 1.08 1.59 2.68; Si -2.50 2.05 -0.70; C -1.99 -0.70 2.69; C 2.14 0.62 2.64; Si 1.61 1.39 -2.72; Si -0.97 -2.26 -2.71; C -1.34 2.12 2.67; Si 3.50 0.56 -1.12; C 0.11 -2.64 2.62; Ni 2.55 -0.78 -2.68; Ni 0.11 -3.58 -1.27; Ni 2.61 2.63 -1.20; Ni -2.69 -0.84 -2.73; C -3.04 0.27 2.65; Ni 2.67 -2.84 -1.21; C -2.31 -2.11 2.65; C -2.72 1.68 2.64; Si 0.88 3.99 -1.04; C 2.86 -1.76 2.56; C -1.26 -3.09 2.63; C 1.41 3.00 2.65; Ni -1.41 4.02 -0.73; Si -0.97 3.18 -2.83; C 3.51 1.06 2.60; C -1.02 3.53 2.63; C 1.16 -3.61 2.56; Si -3.42 1.32 -2.77; Si -1.68 0.42 -4.37; Si 0.99 -1.44 -4.41; C 0.36 3.97 2.64; C 2.54 -3.17 2.54; Ni 0.04 1.93 -4.42; C 4.24 -1.32 2.53; C -4.42 -0.17 2.61; C 4.56 0.09 2.55; C -3.77 2.65 2.59; Si 1.72 -4.21 -2.70; Ni -4.86 2.07 -1.13; Si 4.27 -2.30 -2.69; C -2.07 4.50 2.58; Si 3.49 0.45 -4.35; Ni 0.08 -3.59 -4.32; Si -3.72 4.18 -0.93; C 0.84 -5.02 2.53; Ni 2.60 2.62 -4.41; Ni -2.49 2.64 -4.47; Ni 5.13 -0.15 -2.69; Ni 2.67 -2.91 -4.35; C -3.45 4.06 2.56; C -0.59 -0.21 5.90; C 0.78 0.23 5.89; Ni -0.02 -0.16 -6.02; C 3.59 -4.14 2.51; Ni -0.04 5.39 -2.70; Si 3.46 -4.87 -1.02; C -5.47 0.80 2.57; Si 0.92 4.14 -4.38; Ni -2.52 4.82 -2.83; C -5.14 2.21 2.55; C -1.64 0.76 5.91; C -0.91 -1.62 5.90; C 1.84 -0.74 5.88; C 1.11 1.64 5.90; C 5.29 -2.29 2.51; Si 6.06 -1.45 -1.03; Si 1.67 1.34 -6.04; C 0.14 -2.59 5.88; C -1.32 2.17 5.91; C 1.51 -2.15 5.87; Si -1.55 6.19 -0.99; Ni 5.27 -3.55 -1.15; C 0.06 2.61 5.91; Si -0.87 -2.35 -6.01; Ni 2.57 -0.83 -6.05; Ni -2.57 -0.84 -6.07; C -3.02 0.32 5.92; C -2.29 -2.06 5.91; C -1.75 5.91 2.55; C 4.97 -3.70 2.50; C 3.21 -0.30 5.87; C 2.48 2.08 5.90; C 1.89 -5.99 2.50; C -3.34 -1.09 5.91; C 3.27 -5.55 2.50; Si -0.88 3.24 -6.06; Ni -5.00 1.99 -4.39; C 3.54 1.11 5.88; Si -3.43 1.35 -6.07; C -2.37 3.14 5.92; C -0.19 -4.00 5.88; C 2.57 -3.12 5.88; C 0.38 4.02 5.92; C -4.50 5.03 2.52; Si -5.91 3.26 -2.70; C -4.07 1.29 5.92; Ni -5.86 4.32 -0.61; Si -4.13 4.19 -4.36; C 6.67 -1.85 2.50; Ni 2.60 -6.35 -2.66; C 4.26 -1.27 5.87; C -6.20 3.18 2.51; Si 1.70 -4.18 -6.00; C -3.75 2.70 5.92; C 3.94 -2.68 5.87; Si 3.56 -5.12 -4.33; Si 6.10 -1.39 -4.34; Si -1.56 6.05 -4.43; Ni 5.21 -3.59 -4.37; Si 4.26 -2.32 -6.01; C -2.05 4.55 5.91; C 0.87 -4.98 5.87; C 2.24 -4.53 5.88; C -0.67 4.99 5.92; C -2.80 6.88 2.52; Si 0.95 -1.42 -7.68; Si -1.59 0.45 -7.69; Ni -5.02 5.44 -2.68; Ni 5.12 -0.13 -5.99; Ni 0.09 1.95 -7.70; C 6.02 -4.67 2.50; C -5.45 0.85 5.91; Ni -2.55 4.76 -6.08; Ni -0.01 5.41 -6.07; Si -3.37 6.97 -2.69; C 4.32 -6.52 2.49; C -4.80 3.67 5.90; Si 3.52 0.45 -7.68; Ni 0.10 -3.60 -7.67; Ni -2.47 2.64 -7.71; C 4.99 -3.65 5.87; Ni 2.64 2.63 -7.68; Ni 2.65 -2.91 -7.67; Ni -2.40 8.22 -1.12; C -3.10 5.52 5.90; C 0.54 -6.39 5.87; C 3.29 -5.51 5.88; Si 0.95 4.12 -7.71; C -6.50 1.82 5.89; C -4.47 5.08 5.89; C 4.67 -5.06 5.88; Si -5.94 3.25 -6.05; C -6.17 3.23 5.89; C 2.62 -8.38 2.50; Ni 2.57 -6.36 -6.03; C 6.37 -3.21 5.87; Ni 0.01 -0.15 -9.33; Ni -5.01 1.97 -7.71; C -2.78 6.93 5.88; Si -0.45 1.76 9.35; C 2.97 -6.92 5.87; C 1.59 -7.36 5.87; Ni 0.39 -1.69 9.43; Si 2.12 -0.25 9.35; Ni -5.09 5.44 -6.05; Si 1.69 1.36 -9.36; Ni -2.42 8.23 -4.38; Si -0.86 -2.34 -9.35; Si -4.15 4.15 -7.70; Ni 2.56 -0.83 -9.31; Ni -2.54 -0.83 -9.33; Si -3.40 6.95 -6.03; Si -2.99 -0.25 9.35; Si 3.51 -5.08 -7.69; Si 6.06 -1.39 -7.67; Si -1.60 6.04 -7.71; Ni 5.20 -3.58 -7.68; Si -0.87 3.23 -9.37; Ni -2.17 -2.36 9.42; Si -3.41 1.36 -9.37; Si -0.44 -3.80 9.35; Ni 2.93 -2.37 9.42; Ni -2.17 3.20 9.42; Ni 0.38 3.88 9.43; Si 1.69 -4.18 -9.35; Si 4.25 -2.32 -9.35; Ni 5.11 -0.13 -9.33; Ni -2.55 4.74 -9.33; Ni 0.00 5.42 -9.35; Ni 0.49 0.42 10.95; Si -5.55 1.76 9.35; Ni 5.49 -1.67 9.41; Si -1.17 -1.10 10.95; Si 4.67 -3.79 9.34; Si -2.99 5.32 9.34; Si 2.12 -5.78 9.34; Ni -2.06 1.09 10.96; Ni -4.72 3.88 9.41; Si 1.38 2.60 10.94; Si 1.38 -2.95 10.95; Ni 3.04 1.08 10.96; Ni -2.45 8.22 -7.69; Si -5.96 3.25 -9.37; Ni 2.55 -6.37 -9.32; Si 3.93 -1.10 10.95; Si -3.73 2.61 10.94; Si -1.19 4.47 10.95; Ni -4.62 0.43 10.95; Ni -5.09 5.43 -9.34; Ni 0.49 -5.13 10.96; Si -3.42 6.94 -9.36; Ni 3.04 -4.46 10.96; Ni 2.93 -7.90 9.42; Ni -2.07 6.65 10.96; Si 6.47 -2.93 10.95; Ni 5.58 -5.12 10.95; Si 3.92 -6.64 10.95"}, "run_times": ["r²SCAN+rVV10 stresses of the perfect crystal, for its lattice, in the DFT code (8 atoms): 113 s on 16 vCPUs (AMD EPYC).", "relaxations with the learned potential PET-MAD, which propose the guest's sites, 3 runs (96 to 214 atoms): 49 to 854 s each on 16 vCPUs (AMD EPYC).", "r²SCAN+rVV10 relaxation, 13 runs (96 to 214 atoms): 108 to 2,180 s each on 8 vCPUs (AMD EPYC, Intel Xeon).", "r²SCAN+rVV10 single point, with a search for lower electronic states, in the DFT code, 2 runs (96 atoms): 642 to 674 s each on 8 vCPUs (AMD EPYC).", "rev-vdW-DF2 stresses of the perfect crystal, for its lattice, in the DFT code (8 atoms): 86 s on 16 vCPUs (AMD EPYC).", "rev-vdW-DF2 single point, with a search for lower electronic states, in the DFT code, 2 runs (96 atoms): 314 to 802 s each on 8 vCPUs (AMD EPYC, Intel Xeon).", "RPBE+D4 stresses of the perfect crystal, for its lattice, in the DFT code (8 atoms): 76 s on 16 vCPUs (AMD EPYC).", "RPBE+D4 single point, with a search for lower electronic states, in the DFT code, 2 runs (96 atoms): 195 to 631 s each on 8 vCPUs (AMD EPYC, Intel Xeon).", "r²SCAN+rVV10 single point, with a search for lower electronic states, in the DFT code (214 atoms): 905 s on 16 vCPUs (AMD EPYC).", "r²SCAN+rVV10 single point, with a search for lower electronic states, in the DFT code, 8 runs (214 atoms): 41 to 74 s each on one H100.", "rev-vdW-DF2 single point, with a search for lower electronic states, in the DFT code, 2 runs (214 atoms): 23 to 32 s each on one H100.", "rev-vdW-DF2 single point, with a search for lower electronic states, in the DFT code, 2 runs (214 atoms): 20 to 29 s each on one H200.", "RPBE+D4 single point, with a search for lower electronic states, in the DFT code, 2 runs (214 atoms): 21 to 45 s each on one H100.", "RPBE+D4 single point, with a search for lower electronic states, in the DFT code, 2 runs (214 atoms): 21 to 37 s each on one H200.", "r²SCAN+rVV10 relaxation (214 atoms): 27 s on one H200.", "r²SCAN+rVV10 relaxation, 4 runs (214 atoms): 26 to 39 s each on one H100.", "r²SCAN+rVV10 single point, with a search for lower electronic states, in the DFT code (214 atoms): 59 s on one H200."]}